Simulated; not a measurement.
{"formula": "SrPd4Ag", "space_group": "F-43m", "property": "Bader charges", "method": {"name": "r²SCAN, with Bader's analysis of the density", "program": "our DFT code", "known_error": "In our tests on over 100 crystals, our DFT code's and VASP's mean charges of an element differed by 0.01 e in the median, and by about 0.3 e at most, in perchlorates, where our DFT code's match a calculation with all the electrons."}, "notes": ["A Bader charge is not an oxidation state: in a salt it's usually smaller, and in an alloy it also counts how the atoms share the space.", "Our own script averages the atoms' charges, and gives any maximum of the density on a bond between two like atoms of a non-metal or metalloid to those atoms.", "Electrons between the atoms, as in an electride, count as an atom's unless the density has a maximum there."], "values": {"mean_charges_e": {"Sr": 1.38, "Pd": -0.36, "Ag": 0.06}, "mean_basin_volumes_Å3": {"Sr": 16.4, "Pd": 18.6, "Ag": 19.9}}, "structure": {"cell": {"a": 7.621}, "sites": [["Sr", "4a", 0, 0, 0], ["Pd", "16e", 0.6244, 0.6244, 0.6244], ["Ag", "4c", 0.25, 0.25, 0.25]], "relaxed_in": "r²SCAN", "starting_structure": "a calculated one from the Alexandria database"}, "ground_state": {"method": "r²SCAN", "program": "our DFT code", "energy_above_hull_meV_per_atom": 43, "magnetic_order": "none"}, "run_times": {"this_property": ["Our DFT code, r²SCAN single point with Bader charges (6 atoms, 9×9×9 k-mesh): 10 s on 4 vCPUs (AMD EPYC)."]}}